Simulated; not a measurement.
{"film": "amorphous In–Ga oxide (In:Ga = 1:5)", "defect": "two H in an oxygen vacancy", "method": "Plane-wave PAW DFT in VASP 6.6.1, with the potentials In_d, Ga_d_GW, Zn, O and H, at 450 eV, in a periodic amorphous cell of about 72 metal atoms, made self-consistent at the one k-point (¼, ¼, ¼). Each run begins with a rough one in PBEsol, which in a charged cell gives a BRMIX warning, as it starts from neutral atoms. Every run is a single point at a structure that r²SCAN relaxed in our DFT code, in a cell that a learned potential had quenched. A defect's structure is a minimum from a search about one site. It needn't be the lowest there, nor its charge the stable one. The cell has one defect for about 100 O, and a uniform background cancels any charge. Its O are matched to the perfect film's by the least movement, which also names any vacant site, and a distance from the defect is from the nearest of that site and its H. r²SCAN and LAK are meta-GGAs, and HSE06 is a screened hybrid. A shift is a core electron's binding energy, as XPS sees it, less its element's mean in the perfect cell. An initial-state shift has no hole, and is that of the depth of r²SCAN's 1s level, for the metals too. A shift with the hole comes from the cost in total energy of taking an electron from one atom's O 1s, In 3d, Ga 2p or Zn 2p shell and out of the cell, while the valence electrons relax, without spin, and the atoms and the other core electrons are held. That cost less the 1s level's depth is set against its mean over eight O, or two atoms of that metal, drawn at random from the perfect cell, and the difference is added to the initial-state shift. A defect's cell is aligned with the perfect one on the levels of the half of the atoms that lie furthest from the defect. The atoms described are any hydroxyl's O, the nearest metal to any H on metal and, where electrons are trapped, the nearby metal or pair of metals whose spheres gain most s electrons in r²SCAN. Beside an H, those must also match the metals that hold the electrons in our DFT code. If that leaves no O or no metal, the most changed one is added, which is that within 4 Å whose 1s level the defect moves most, up or down. In, Ga and Zn count as bonded to O within 2.65, 2.35 and 2.5 Å, and to H within 2.45, 2.2 and 2.25, and H to O within 1.3.", "film's_making": "The film is modelled by 8 cubic, periodic and stoichiometric cells of 180 atoms, with no surface and no hydrogen of their own. A learned potential cooled each from a melt, at 10 K/ps from 1,900 to 700 K, at no pressure. r²SCAN relaxed the cells to zero pressure, though a cube keeps a shear stress of about 1 GPa, and aged them: it put a vacancy (neutral, and +2) or a proton at each O, or a hydride beside each metal atom, relaxed, undid that and relaxed again, and kept any form that was over 0.04 eV lower with no O–O or metal–metal bond. A wider search can still find lower ones. A sputtered or ALD film isn't made so, and its structure may differ.", "known_errors": "An initial-state shift can have the wrong sign beside a defect: in our first 450 or so defects, r²SCAN's hole added 0.4 to 1.0 eV at a hydroxyl, and took 0.3 to 1.0 eV from a metal with trapped electrons, 0.2 ± 0.1 from a hydride's metal and 0.1 ± 0.2 from an O beside a vacancy. Beside a charged defect that was alone, with no free carriers, the shifts would be roughly 0.2 eV higher for each positive charge and lower for each negative one, which can be 100% of them, and that isn't added. The few drawn atoms leave the zero of the shifts with a hole unsure by about 0.04 eV, or 8% of a shift of 0.5 eV. In five defects' cells, a cutoff of 600 eV or four k-points moved r²SCAN's shifts by at most 0.01 eV, or 2% of their mean size. Between gases, such shifts were within about 5% of those of PySCF with all electrons, though each metal had only two or three gases. No larger cell was tried, and no second code has repeated a film.", "lab_check": "Against hydroxyls' measured O 1s shifts in eight crystalline hydroxides and oxyhydroxides, r²SCAN's were 14% (0.16 eV) off on average, mostly too small, which passes our bar of 25%. LAK's and HSE06's were 12% off. In amorphous InGaZnO₄, ZnGa₂O₄ and ZnAl₂O₄, seven separations of O 1s from a metal's line, less the same in that metal's own oxide, were 92% (0.23 eV) off in r²SCAN, which misses that bar, though the sources themselves scatter by 0.1 to 0.3 eV. The shifts of metal–metal bonds in GaSe and InSe had the right sign and were 33% too small, but are too few for a test. No shift at a vacancy or a hydride was checked.", "series": "XPS shifts: pairs of H in oxygen vacancies in amorphous In–Ga oxide (In:Ga = 1:5)", "cell": {"name": "cell 7, site 94", "atoms_with_no_defect": "In12 Ga60 O108", "side_Å": 12.94, "film's_density_g/cm³": 5.5}, "charge": "+2", "hydrogen_is": "one H on metal and a hydroxyl", "metals_about_the_vacant_site_in_the_perfect_film": "Ga3", "atoms_within_4_Å_of_the_defect_or_described_below,_by_their_numbers_in_this_cell,_xyz_in_Å": "the vacant site: 0.45 0.03 0.25; H 179: 0.00 0.00 0.00; H 180: 0.01 2.67 -1.35; O 163: 0.63 2.73 -0.59; Ga 37: -0.62 -1.26 -0.73; O 81: -0.85 2.32 -2.84; Ga 70: -0.32 1.95 0.99; Ga 16: 2.51 0.55 1.00; O 83: -1.41 4.44 -1.34; Ga 29: -2.28 2.85 -1.53; O 158: 2.54 0.60 -0.83; In 9: 2.39 2.60 -1.85; O 94: -1.89 1.71 -0.15; O 156: 1.39 1.77 1.84; O 86: 1.29 4.27 -3.09; In 7: -0.12 4.91 0.18; O 73: -1.33 0.87 2.21; O 133: 0.56 -2.66 -0.64; Ga 40: -0.02 0.75 -3.42; O 177: 0.18 -0.93 -2.67; Ga 51: -0.24 3.68 -4.03; O 84: -1.59 -2.24 1.04; O 89: -2.46 -1.24 -1.18; O 129: 2.76 -0.87 2.19; O 115: 1.83 1.11 -3.44; O 102: -0.74 3.63 1.73; O 98: 1.82 5.35 -0.51; In 11: 2.54 -0.88 -2.38; Ga 46: 1.28 5.99 -2.17; O 87: 3.22 -2.12 -0.82; Ga 43: -3.19 1.40 1.16; Ga 12: 2.15 -3.27 0.20; O 97: 1.30 -3.22 1.98; O 170: -1.32 5.16 -3.93; In 10: -2.58 -1.23 2.61; Ga 47: -0.48 -3.13 2.30; O 164: -0.80 -1.78 3.51", "atoms": [{"line": "O 1s of atom 163", "is": "a hydroxyl's O", "neighbours_(and_how_many_O_each_metal_has)": "Ga at 2.00 Å (5 O), In at 2.17 Å (6 O), In at 2.43 Å (5 O); H at 0.981 Å", "from_the_defect_Å": 0.98, "in_the_perfect_film": "Ga at 1.93 Å (6 O), In at 2.04 Å (6 O), In at 2.13 Å (5 O)", "moved_from_there_Å": 0.11, "initial-state_shift_in_r²SCAN_eV": 0.95, "of_which_the_change_from_the_perfect_film_eV": 1.87, "shift_with_the_hole_eV": {"r²SCAN": 1.37, "LAK": 1.5, "HSE06": 1.38}}, {"line": "Ga 2p of atom 37", "is": "the nearest metal to an H on metal", "neighbours": "O at 1.83, 1.90, 2.12 and 2.24 Å; H at 1.58 Å; nearest metal Ga at 2.88 Å", "from_the_defect_Å": 1.58, "in_the_perfect_film": "O at 1.82, 1.83, 1.90, 2.15 and 2.26 Å; nearest metal Ga at 2.90 Å", "moved_from_there_Å": 0.12, "initial-state_shift_in_r²SCAN_eV": 0.36, "of_which_the_change_from_the_perfect_film_eV": 0.06, "shift_with_the_hole_eV": {"r²SCAN": 0.19, "LAK": 0.21, "HSE06": 0.17}}], "other_atoms_within_4_Å": {"columns": "the atom (and its neighbours), its distance from the defect in Å, its initial-state shift in r²SCAN, and the change in that from the perfect film, in eV", "rows": ["O 81 (Ga3) 1.75 1.01 0.24", "Ga 70 (5 O, was 6 O) 2.20 0.26 0.93", "Ga 16 (4 O, was 5 O) 2.26 0.46 0.41", "O 83 (InGa2) 2.27 -0.34 0.22", "Ga 29 (4 O) 2.31 0.27 0.35", "O 158 (In2Ga, was In2Ga2) 2.42 -0.08 0.01", "In 9 (6 O) 2.43 0.34 0.28", "O 94 (Ga3) 2.44 0.41 0.33", "O 156 (Ga3) 2.54 0.81 0.93", "O 86 (In2Ga2) 2.69 0.73 0.10", "In 7 (5 O) 2.72 -0.08 0.52", "O 73 (InGa3) 2.73 0.51 0.23", "O 133 (Ga3) 2.79 -0.51 0.04", "Ga 40 (4 O) 2.82 0.82 -0.03", "O 177 (InGa3) 2.83 1.04 -0.06", "Ga 51 (4 O) 2.88 0.74 0.12", "O 84 (InGa3) 2.94 0.56 0.03", "O 89 (Ga3) 3.00 0.18 0.03", "O 129 (Ga3) 3.16 0.33 0.28", "O 115 (In3Ga) 3.18 0.94 0.00", "O 102 (In2Ga) 3.31 -0.20 0.45", "O 98 (InGa2) 3.34 -0.03 0.14", "In 11 (6 O) 3.48 0.14 -0.11", "Ga 46 (4 O) 3.65 0.18 0.13", "O 87 (InGa2) 3.67 -0.02 0.03", "Ga 43 (5 O) 3.67 0.31 0.14", "Ga 12 (5 O) 3.72 -0.32 0.00", "O 97 (Ga3) 3.78 0.54 0.09", "O 170 (Ga3) 3.83 0.38 0.06", "In 10 (5 O) 3.87 0.28 0.11", "Ga 47 (4 O) 3.89 0.33 0.04", "O 164 (InGa2) 3.94 -0.18 0.03"]}, "initial-state_shifts_in_r²SCAN_of_the_cell's_106_O_other_than_a_hydroxyl's": {"mean_change_from_the_perfect_film_of_the_19_within_4_Å_eV": 0.17, "greatest_eV": {"here": 1.04, "at_the_same_sites_in_the_perfect_film": 1.1}, "number_over_+0.8_eV": {"here": 6, "at_the_same_sites_in_the_perfect_film": 4}}, "rough_addition_to_the_shifts_beside_the_defect_if_it_were_alone,_with_no_background_or_free_carriers,_as_a_point_charge_in_the_film's_calculated_static_permittivity_eV": 0.44, "mean_seconds_for_one_hole_on_16_vCPUs,_with_the_last_two_starting_from_r²SCAN's_orbitals": {"the start in PBEsol": 230, "r²SCAN": 346, "LAK": 362, "HSE06": 2285}, "run_times": ["r²SCAN ground state, with core levels and field gradients, in VASP, 2 runs (180 to 181 atoms): 568 to 580 s each on 16 vCPUs (Intel Xeon).", "single points with a core hole in r²SCAN, then LAK, then HSE06, in VASP, 2 runs (181 atoms): 2,599 to 3,851 s each on 16 vCPUs (Intel Xeon).", "LAK ground state, with core levels and field gradients, in VASP (181 atoms): 1,067 s on 16 vCPUs (AMD EPYC).", "HSE06 ground state, with core levels and field gradients, in VASP (181 atoms): 3,182 s on 16 vCPUs (AMD EPYC)."]}